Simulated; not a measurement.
{"fragment": "Al(C2H5)2Cp", "formula": "AlC9H15", "abbreviations": {"Cp": "cyclopentadienyl, C5H5"}, "face": "D0₂₃-ZrAl₃(110)", "about": "Part of a network of reactions for the thermal atomic layer deposition of ZrAl3 on itself. The slab was cut from the crystal at rev-vdW-DF2's lattice (a = 4.007, c = 17.296 Å), and is 8.6 Å thick, with its lowest 57% of atoms held and Al outermost. In rev-vdW-DF2 it had the lowest surface energy of 26 endings of 5 low-index faces that aren't polar, each in its smallest cell, at chemical potentials midway between those of the film's equilibria with its two neighbouring solids. In rev-vdW-DF2's tests of this slab with Cl, CO and an adatom, a finer k-mesh than the energies' moved an energy of adsorption by up to 0.03 eV (1.9%), a wider cell (where the site was the same) by 0.01 eV (0.7%), and more held layers by 0.05 eV (3.6%), where the percentages are of those energies' mean size. The film is taken to be this form of the crystal, though it may grow in another, or be amorphous.", "method": "Plane-wave PAW DFT. rev-vdW-DF2 made the structures and vibrations, from starts that learned potentials proposed, and r²SCAN+rVV10, optB88-vdW and RPBE are single points on those structures. optB88-vdW is close kin to rev-vdW-DF2, so their agreement shows little, and RPBE has no dispersion, so it binds large fragments too weakly. A star marks what is adsorbed. Each fragment is alone in its cell on a clean face, where a film that grows is crowded and rough. Energies are electronic, with no zero-point energy unless they say so. The slab is Al110Zr30, with its lowest 80 atoms held, in a cell of 2.45 nm² by 25 Å, with a dipole correction. Its k-mesh is 2×2 shifted for structures and 2×2 shifted for energies, which are extrapolated from a Gaussian smearing of 0.2 eV. Each energy had a search for lower electronic states. rev-vdW-DF2's also tested for a magnet, and the other methods have spin only where it found one. Free molecules and solids were relaxed in rev-vdW-DF2 too, in cells and meshes of their own, and each method has one cutoff for them and the slab. Atoms count as bonded within 1.22 times the sum of their covalent radii plus 0.1 Å, and hollows of different stacking aren't told apart. Wavenumbers are with the slab held still, so by the reduced mass the stretch of a bond to one of its atoms is too low, by up to about half where that atom is much the lighter.", "search": "The learned potential PET-MAD relaxed 112 starts, which were made by docking it at random sites. It then tried 96 changes to the lowest. Another learned potential relaxed 144 more starts. DFT relaxed 4 of the proposed structures.", "known_errors": ["Against 9 binding energies of H, O and small molecules on Ru, Rh and Ir, derived from measurements, the mean absolute error was 0.33 eV (29% of the mean size) in rev-vdW-DF2, 0.49 (43%) in r²SCAN+rVV10, 0.33 (29%) in optB88-vdW and 0.29 (25%) in RPBE. In rev-vdW-DF2, all of them were too strong. RPBE's error is mostly that of NH₃ and two alkanes, which it binds too weakly or not at all. In rev-vdW-DF2, 7 differences between them of over 0.2 eV (0.61 on average) were 25% off, and 100% had the right sign. So rev-vdW-DF2 missed our pass mark (0.2 eV and 25%, with differences under 50% off and 85% right in sign). Trends between faces are barely tested. No measured case had a halogen, a precursor or a large ligand, or was on Mo or a compound.", "In all 26 whole reactions that were checked against tabulated enthalpies (of metal halides, carbonyls and RuO₄), all four methods put the way from the gaseous precursor to the film too far uphill, by a mean 1.6 to 1.9 eV a molecule (47% to 57% of the mean size). Their spread doesn't show this error, and how it's shared among the steps is unknown.", "A random 75 early fragments were searched again, about three times as hard and from another seed. In rev-vdW-DF2 that found a state over 0.1 eV lower (3% of a mean formation energy) in 6 of them, by at most 0.8 eV. The larger ones among them had had about 50 to 65 starts on PET-MAD, where later ones have 112."], "first_starts_that_became_something_else_on_PET-MAD": {"Al(C2H5)(Cp)* + C2H5*": 8, "Al(C2H5)2* + (Cp)*": 2, "Al(cyclo[CH(CH3)CHCHCHCHCH])(C2H5)* + H*": 1, "Al(cyclo[CH(CH2CH3)CHCHCHCH])(C2H5)*": 1}, "adsorption_energy_eV": {"reaction": "Al(C2H5)2Cp(g) → Al(C2H5)2(Cp)*", "rev-vdW-DF2": -1.45, "r²SCAN+rVV10": -1.55, "optB88-vdW": -1.41, "RPBE": 0.16, "range": "1.71 eV, 150% of their mean size (0.14 eV without RPBE)", "signs": "differ, but only by RPBE's"}, "formation_energy_eV": {"reaction": "Al(solid) + 9 CH4(g) → Al(C2H5)2(Cp)* + 10.5 H2(g)", "rev-vdW-DF2": 7.18, "r²SCAN+rVV10": 8.11, "optB88-vdW": 7.0, "RPBE": 9.91, "range": "2.91 eV, 36% of their mean size (1.11 eV without RPBE)", "signs": "agree"}, "desorption": {"about": "Whole, by detailed balance with an ideal gas, assuming that every collision sticks with no barrier, on 15 sites a nm². It may react sooner. The adsorbate's atoms vibrate harmonically on a rigid slab, with imaginary modes and those under 50 cm⁻¹ raised to that, which understates the entropy of what is loosely bound.", "°C": [200, 300, 400], "rev-vdW-DF2_zero_point_change_on_adsorbing_eV": -0.02, "free_energy_of_adsorption_at_10_Pa_eV": {"rev-vdW-DF2": [0.02, 0.32, 0.62], "r²SCAN+rVV10": [-0.08, 0.22, 0.52], "optB88-vdW": [0.05, 0.36, 0.66]}, "log10_rate_constant_per_s": {"rev-vdW-DF2": [4.0, 6.6, 8.4], "r²SCAN+rVV10": [2.9, 5.7, 7.6], "optB88-vdW": [4.4, 6.9, 8.6], "range": [1.5, 1.2, 1.0]}, "unbound_at_this_structure_or_too_weakly_bound_for_a_rate_in": ["RPBE"]}, "in_rev-vdW-DF2": {"bonded": "Al to 2 Al and 1 Zr; C to 1 Al (×2)", "bonds_to_the_slab_Å": {"Al1–Al(s)": [2.72, 2.73], "Al1–Zr(s)": [2.99], "C2–Al(s)": [2.44], "C9–Al(s)": [2.51]}, "own_bonds_Å": {"Al1–C2": 2.13, "C2–C5": 1.54, "Al1–C9": 2.11, "C9–C12": 1.54, "C16–C18": 1.39, "Al1–C20": 2.18, "C18–C20": 1.45, "C20–C22": 1.45, "C16–C24": 1.44, "C22–C24": 1.39}, "bader_charge_e": -0.91, "bader_charges_e": {"Al1": 1.47, "C2": -0.75, "C5": 0.01, "C9": -0.72, "C12": 0.01, "C16": -0.19, "C18": -0.11, "C20": -0.43, "C22": -0.1, "C24": -0.19}, "work_function_eV": {"clean": 4.21, "with_it": 3.85}, "d_band_centre_of_the_bonded_atoms_when_clean_eV": 1.24, "largest_move_of_a_slab_atom_Å": 0.11, "wavenumbers_cm-1": "42 53 62 74 90 122 123 137 146 148 161 165 201 209 218 233 276 294 315 404 434 451 503 574 593 724 742 767 817 823 861 875 885 909 961 973 977 979 986 991 1039 1058 1102 1138 1174 1181 1186 1232 1307 1356 1358 1367 1384 1398 1404 1443 1444 1445 1445 1451 2812 2816 2898 2904 2905 2914 2953 2959 2980 2987 3047 3109 3119 3145 3150", "structure_Å": "Al1 0.00 0.00 1.46; C2 0.68 -1.88 2.18; H3 0.35 -2.86 1.77; H4 0.02 -1.82 3.07; C5 2.15 -2.02 2.64; H6 2.33 -1.43 3.55; H7 2.41 -3.06 2.88; H8 2.87 -1.67 1.88; C9 -1.96 -0.21 2.22; H10 -2.64 -0.99 1.82; H11 -1.62 -0.72 3.15; C12 -2.78 1.03 2.60; H13 -2.73 1.84 1.85; H14 -3.85 0.80 2.74; H15 -2.43 1.46 3.55; C16 2.50 2.69 2.37; H17 3.48 3.12 2.17; C18 2.24 1.38 2.80; H19 2.99 0.61 2.95; C20 0.82 1.24 3.05; H21 0.43 0.56 3.81; C22 0.25 2.56 2.84; H23 -0.78 2.84 3.03; C24 1.26 3.42 2.40; H25 1.15 4.49 2.22; Zr(s) 0.39 0.63 -1.44; Al(s) 0.49 -2.07 -0.24; Al(s) -2.05 -0.52 -0.27"}, "doubts": ["Some of these results are doubtful; see the notes after them."], "notes_on_the_results": {"doubts": ["In DFT 1 of its 4 starts didn't stay whole, and the lowest of those became Al(C2H5)(Cp)* + C2H5*, so this minimum may be a high and short-lived one, whose energy is no guide to how strongly the face binds it."]}, "run_times": ["a search for a fragment's poses with the learned potential PET-MAD (165 atoms): 1,981 s on 16 vCPUs (AMD EPYC).", "relaxations with a learned potential, and not DFT (165 atoms): 47 s on one shared H100.", "rev-vdW-DF2 relaxation of a slab, 5 runs (140 to 165 atoms): 65 to 2,803 s each on 16 vCPUs (AMD EPYC, Intel Xeon).", "rev-vdW-DF2 single point on a slab, with a search for lower electronic states, 3 runs (140 to 165 atoms): 113 to 426 s each on 16 vCPUs (AMD EPYC, Intel Xeon).", "r²SCAN+rVV10 single point on a slab, with a search for lower electronic states, 2 runs (140 to 165 atoms): 155 to 236 s each on 16 vCPUs (AMD EPYC, Intel Xeon).", "optB88-vdW single point on a slab, with a search for lower electronic states, 2 runs (140 to 165 atoms): 55 to 80 s each on 16 vCPUs (AMD EPYC).", "RPBE single point on a slab, with a search for lower electronic states, 2 runs (140 to 165 atoms): 46 to 50 s each on 16 vCPUs (AMD EPYC, Intel Xeon).", "rev-vdW-DF2 force constants of an adsorbate by finite differences in the DFT code, 5 runs (165 atoms): 897 to 2,283 s each on 16 vCPUs (AMD EPYC, Intel Xeon)."]}